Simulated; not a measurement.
{"formula": "CuC5O2N2H3Br", "space_group": "Pmc2_1", "property": "plasma frequency and Fermi velocity", "method": {"name": "r²SCAN+rVV10", "program": "The DFT code and BoltzTraP2 26.3.1", "known_error": "In our tests on 28 metals, its plasma frequencies missed the measured ones by 13% in the median and were mostly too high, most of all in the magnets Fe and FeSn, at 1.7 and 2.6 times the measured."}, "notes": ["BoltzTraP2 interpolated the bands from 747 irreducible k-points. The sums over the Fermi surface are at 300 K, without spin–orbit coupling. The plasma frequency is Drude's, unscreened. All electrons are taken to have one mean free path λ, which isn't calculated. Correlations that make electrons heavier are left out.", "These are the figures of the magnetic order that is given, and can change much with that order.", "The remaining notes are on the crystal's structure and ground state.", "r²SCAN binds monovalent Cu in oxides too weakly against divalent Cu and the metal, by about 0.1 eV for each Cu atom in our test against measurement. So it makes Cu₂O unstable against CuO and Cu, though the real one is stable. r²SCAN binds monovalent Cu in halides too weakly against divalent Cu and the metal, by 0.3 to 0.5 eV for each Cu atom in our tests against measurement. So it makes the real CuCl, CuBr and CuI unstable, and halides with less Cu too stable.", "Without a U, r²SCAN+rVV10 can turn an insulating salt or complex with moments into a metal.", "r²SCAN+rVV10 can give a metal moments that are too large, or that the real one lacks, and can choose the wrong order."], "caution": "Some of these results are doubtful; see the notes after them.", "values": {"plasma_frequency_eV": 1.45, "rms_fermi_velocity_1e5_m_per_s": 2.91, "resistivity_times_mean_free_path_1e-16_ohm_m2": 68.6, "lowest_plasma_frequency_eV": 0.09, "highest_plasma_frequency_eV": 1.9, "resistivity_times_mean_free_path_along_best_axis_1e-16_ohm_m2": 41.3, "resistivity_times_mean_free_path_along_worst_axis_1e-16_ohm_m2": null, "spin_polarisation_of_current_percent": -100}, "structure": {"cell": {"a": 5.634, "b": 6.397, "c": 9.296}, "sites": [["Cu", "2a", 0, -0.0101, 0], ["C", "2b", 0.5, 0.0899, 0.0311], ["C", "2b", 0.5, 0.1224, 0.4627], ["C", "2b", 0.5, 0.4601, 0.1633], ["C", "4c", 0.2929, 0.3609, 0.1268], ["O", "4c", 0.2994, 0.2021, 0.4387], ["N", "4c", 0.2908, 0.1759, 0.0606], ["H", "2b", 0.5, 0.3911, 0.7184], ["H", "4c", 0.129, 0.4354, 0.1535], ["Br", "2a", 0, 0.1735, 0.7534]], "relaxed_in": "r²SCAN+rVV10", "starting_structure": "a measured one from the Crystallography Open Database"}, "ground_state": {"method": "r²SCAN+rVV10", "program": "dft", "energy_above_hull_meV_per_atom": 249, "magnetic_order": "ferromagnetic", "kind_of_order_is_decided_in_this_method": false}, "notes_on_the_results": {"notes": ["The plasma frequency is 1.90 eV along a, 1.65 along c and 0.09 along b, with a root mean square of 1.45.", "The resistivity times λ is 41.3 × 10⁻¹⁶ Ω m² along a, 51.4 along c and 16000 along b, with a harmonic mean of 68.6. A product of over 999 isn't given as a value, since it is only rough, and the k-mesh's noise can make it far too low.", "The mean plasma frequency is 0.00 eV for the majority spin and 1.45 eV for the minority spin, which add in squares. In these sums the two spins have 0.00 and 0.11 states per eV and atom. With one relaxation time, the current's spin polarisation is 100%, in favour of the minority spin.", "A plasma frequency under 0.2 eV may be mostly the k-mesh's noise.", "The remaining notes are on the crystal's structure and ground state.", "Its cell's a ends 6% longer than in the measured structure from which it began, which is beyond the usual error.", "The magnetic order is undecided, since the lowest states are too close to rank with confidence.", "The ground state's Fermi level lies about 0.5 eV below a gap of about 1.0 eV, with 2 holes between them for every 28 atoms."]}, "run_times": {"this_property": ["r²SCAN+rVV10 single point with band energies, 8 runs (28 atoms, 288 k-points, spin-polarised): from 54 s (bands at 52 k-points) to 2.4 min (bands at 288 k-points) on 16 vCPUs, summing to 14 min.", "BoltzTraP2, band interpolation and Boltzmann transport, 4 runs (28 atoms, 5 bands): from 2 s (52 irreducible k-points) to 4 s (747 irreducible k-points) on 4 vCPUs (Intel Xeon), summing to 10 s.", "Together these used 3.8 vCPU-hours."]}}